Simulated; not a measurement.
{"formula": "Mn2IrN", "space_group": "P-6m2", "property": "magnetic ground state among collinear orders", "method": {"name": "r²SCAN", "program": "dft", "known_error": "On metals of V to Ni other than oxides and halides in our tests, it told rightly whether a magnet has a net moment or is an antiferromagnet in 82 of 96, made strong magnets' net moments 14% too large on average, and gave moments to 13 of 22 that have no magnetic order. Its competing phases and elements may have used any of our builds. Put on one zero, their energies agreed within 0.13 meV per atom in nine of ten, but about one magnetic run in fifty ended in another state."}, "notes": ["The moments are spins alone, and a site's is that within a sphere whose radius is about 0.4 of its atom's shortest bond.", "The values with spin–orbit coupling rest on a further run, with no atom moved and the spins started along c. All the others leave it out.", "Plain r²SCAN's moments in the antiferromagnetic metals that we tested were about right where the measured ones are large, but 1 to 2 μB too high where those are about 2 μB or less. Plain r²SCAN also gives moments, small or large, to many metals that have no magnetic order.", "r²SCAN's large moments on Mn made several metals' volumes over 5% too large in our tests."], "caution": "Some of these results are doubtful; see the notes after them.", "values": {"magnetic_order": "antiferromagnetic", "kind_of_order_is_decided_in_this_method": true, "net_moment_μB_per_formula_unit": 0.0, "site_moments_μB": {"Mn": [3.02, -3.02], "Ir": [0.04, -0.04]}, "with_spin_orbit": {"sizes_of_spin_moments_μB": {"Mn": 3.02}}, "without_it_on_the_same_k_points": {"sizes_of_spin_moments_μB": {"Mn": 3.02}}, "list_of_orders": [{"order": "the ground state's order (spins opposed in all of the Mn–Mn pairs at 2.53 Å, 2/3 at 2.79 Å, 1/3 at 3.77 Å, none at 4.21 Å and 1/3 at 4.83 Å)", "energy_meV_per_magnetic_atom": -452}, {"order": "spins opposed in all of the Mn–Mn pairs at 2.53 Å, 2/3 at 2.79 Å, 1/3 at 3.77 Å, none at 4.21 Å and 2/3 at 4.83 Å", "energy_meV_per_magnetic_atom": -436}, {"order": "spins opposed in none of the Mn–Mn pairs at 2.53 Å, 2/3 at 2.79 Å, 2/3 at 3.77 Å, none at 4.21 Å and 2/3 at 4.83 Å", "energy_meV_per_magnetic_atom": -380}, {"order": "spins opposed in all of the Mn–Mn pairs at 2.53 Å, 2/3 at 2.79 Å, 1/3 at 3.77 Å, all at 4.21 Å and 2/3 at 4.83 Å", "energy_meV_per_magnetic_atom": -351}, {"order": "parallel spins", "energy_meV_per_magnetic_atom": 0}]}, "structure": {"cell": {"a": 2.787, "c": 6.74}, "sites": [["Mn", "2g", 0, 0, 0.3122], ["Ir", "1c", "1/3", "2/3", 0], ["N", "1d", "1/3", "2/3", 0.5]], "relaxed_in": "r²SCAN", "starting_structure": "a calculated one from the Open Quantum Materials Database"}, "ground_state": {"method": "r²SCAN", "program": "dft", "energy_above_hull_meV_per_atom": 137}, "notes_on_the_results": {"notes": ["By their coarse meshes of k-points, the list's energies can be several meV off.", "Spins are opposed in all of the Mn–Mn pairs at 2.53 Å and in 2/3 at 2.79 Å.", "This is the lowest state found from 27 collinear starts. The list's distances and energies, per Mn, are from rougher runs with fewer k-points, on one structure close to the final one. With the two compared states relaxed and with the full k-points, this state lies 453 meV per Mn below parallel spins. The list leaves out further states, from −125 up.", "By our own fit to the orders' energies, the couplings compete. So a non-collinear order, which this search leaves out, may be lower.", "In its magnetic order, a distortion strains the crystal by up to 0.6% and shifts atoms by up to 0.05 Å, which is averaged out in the structure that is given. Before that averaging, Mn has 3 N (1 at 2.03 and 2 at 2.06 Å)."]}}